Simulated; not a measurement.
{"formula": "CuGeAsSe", "space_group": "R3m", "property": "shifts of the vibrations at Γ with pressure", "method": {"name": "harmonic modes at Γ, from force constants by perturbation theory in r²SCAN, in cells with 2% less and more volume, with the shape and atoms relaxed", "program": "The DFT code, with our own scripts for the modes and their slopes", "known_error": "In our only test on a metal, Sb, the slope was nearly twice the measured one, while in 14 insulators without moments, half of 62 measured slopes, all under 10 cm⁻¹ per GPa, were met within 0.4."}, "notes": ["A Grüneisen parameter is −d ln ν/d ln V, and a slope is that times the frequency over the bulk modulus, both at zero pressure and 0 K.", "In our tests, two codes' Grüneisen parameters differed by up to 0.15 for lines above 170 cm⁻¹, and mostly by up to 0.4 for those from 90 to 150, and none under 90 was compared. For a line near 90 cm⁻¹ that pressure softens fast, they were −5.9 and −4.4.", "In our tests on 20 non-magnetic metals in r²SCAN, 1.5 times the k-points along each axis changed the highest line's Grüneisen parameter by 3% or less in 18, and by 10 and 14% in the other two.", "The k-points can move a metal's low modes far: in our tests a denser mesh raised one by half in one metal, and made a large imaginary one real in another.", "The remaining notes are on the crystal's structure and ground state.", "r²SCAN puts Cu's and Ag's filled d levels too high, so such a compound's gap is typically 0.6 to 1.1 eV too narrow, and can close."], "caution": "Some of these results are doubtful; see the notes after them.", "structure": {"cell": {"a": 3.948, "c": 19.324}, "sites": [["Cu", "3a", 0, 0, 0], ["Ge", "3a", 0, 0, 0.4908], ["As", "3a", 0, 0, 0.8779], ["Se", "3a", 0, 0, 0.3682]], "relaxed_in": "r²SCAN", "starting_structure": "a calculated one from the Alexandria database"}, "values": {"highest_mode_slope_cm-1_per_GPa": 5.6, "highest_mode_gruneisen_parameter": 1.38, "least_gruneisen_parameter_of_modes_from_50_cm-1": -1.4, "modes": [{"frequency_cm-1": 56, "symmetry": "E", "allowed_in": "Raman and infrared", "gruneisen_parameter": -1.4, "slope_cm-1_per_GPa": -1.1, "kinetic_energy_and_motion": "Cu 26%, Se 25%, As 25%"}, {"frequency_cm-1": 149, "symmetry": "A1", "allowed_in": "Raman and infrared", "gruneisen_parameter": 1.6, "slope_cm-1_per_GPa": 3.4, "kinetic_energy_and_motion": "Cu 66%, Se 26%"}, {"frequency_cm-1": 204, "symmetry": "E", "allowed_in": "Raman and infrared", "gruneisen_parameter": 2.4, "slope_cm-1_per_GPa": 7.0, "kinetic_energy_and_motion": "Cu 52%, Se 48%"}, {"frequency_cm-1": 217, "symmetry": "A1", "allowed_in": "Raman and infrared", "gruneisen_parameter": 1.82, "slope_cm-1_per_GPa": 5.6, "kinetic_energy_and_motion": "As 53%, Se 32%; stretches Cu–As"}, {"frequency_cm-1": 240, "symmetry": "E", "allowed_in": "Raman and infrared", "gruneisen_parameter": 1.25, "slope_cm-1_per_GPa": 4.3, "kinetic_energy_and_motion": "Ge 51%, As 49%"}, {"frequency_cm-1": 284, "symmetry": "A1", "allowed_in": "Raman and infrared", "gruneisen_parameter": 1.38, "slope_cm-1_per_GPa": 5.6, "kinetic_energy_and_motion": "Ge 64%, As 21%; stretches Ge–Se"}], "bulk_modulus_GPa": 70, "percent_change_of_axes_for_1_percent_of_volume": {"a": 0.35, "c": 0.29}}, "ground_state": {"method": "r²SCAN", "program": "dft", "energy_above_hull_meV_per_atom": 0, "magnetic_order": "none"}, "notes_on_the_results": {"notes": ["If it's really a metal, free electrons largely hide the infrared lines.", "A separate calculation of its harmonic spectrum, by frozen waves, found no imaginary mode at its own wavevectors."]}, "run_times": {"this_property": ["r²SCAN relaxation in a fixed cell, 5 runs (4 atoms, 2,916 k-points): from 12 s (1 step) to 16 s (5 steps) on 16 vCPUs (AMD EPYC), summing to 71 s.", "r²SCAN DFPT Γ-point phonons with their ground state, 3 runs (4 atoms, 2,704 k-points): 8.0 to 20 min each on 16 vCPUs, summing to 38 min.", "Together these used 11 vCPU-hours."]}}